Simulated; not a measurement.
{"formula": "Sr2CuCrO3S", "space_group": "P4/nmm", "property": "magnetic ordering temperature, exchange couplings and magnons", "method": {"name": "r²SCAN fit to collinear orders' energies, with a classical Monte Carlo", "program": "The DFT code and UppASD 6.0.2", "known_error": "On insulators in our tests, it came within a quarter of the measured ordering temperature for 8 of 17, and was mostly too high."}, "notes": ["These values belong to the calculated collinear order, which may well not be the real one, and another order would have others.", "The couplings are from the energies of collinear orders, with the relaxed crystal held. 11 runs were made, in cells of up to 32 atoms. The k-meshes have 18 to 36 points.", "The Curie–Weiss temperature is much rougher than an ordering temperature, and can have the wrong sign where couplings compete.", "A coupling's neighbours are the number of such pairs that an atom of its first site has, on average.", "With the same couplings, quantum spins S would have mean-field and Curie–Weiss temperatures (S + 1)/S times as large as these classical ones.", "For Cr, Mn, Fe and Ni, r²SCAN's couplings are about 1.2 to 2.2 times too strong (judging by Alaei et al., arXiv:2504.15764). Classical spins order too low, which partly hides that in the temperature.", "The remaining notes are on the crystal's structure and ground state.", "r²SCAN can choose the wrong magnetic order, or give one to a crystal that really has none."], "caution": "Some of these results are doubtful; see the notes after them.", "structure": {"origin_choice": 2, "cell": {"a": 3.901, "c": 15.342}, "sites": [["Sr", "2c", 0.25, 0.25, 0.1855], ["Sr", "2c", 0.25, 0.25, 0.4122], ["Cu", "2a", 0.75, 0.25, 0], ["Cr", "2c", 0.25, 0.25, 0.6945], ["O", "2c", 0.25, 0.25, 0.5719], ["O", "4f", 0.75, 0.25, 0.2895], ["S", "2c", 0.25, 0.25, 0.9087]], "relaxed_in": "r²SCAN", "starting_structure": "a calculated one from the Materials Project"}, "values": {"neel_temperature_K": 24, "mean_field_temperature_K": 62, "curie_weiss_temperature_K": -85, "model_keeps_the_order": true, "magnon_bandwidth_meV": 11, "fastest_magnon_speed_km_per_s": 4.4, "mean_spins_with_what_they_induce_μB": {"Cr": 3.0}, "chief_couplings": [{"pair": "Cr–Cr", "distance_Å": 3.9, "neighbours": 4, "spins": "opposed", "J_meV": -4.6}, {"pair": "Cr–Cr", "distance_Å": 5.52, "neighbours": 4, "spins": "parallel", "J_meV": -0.61}, {"pair": "Cr–Cr", "distance_Å": 6.58, "neighbours": 4, "spins": "half opposed", "J_meV": -0.3}]}, "ground_state": {"method": "r²SCAN", "program": "dft", "energy_above_hull_meV_per_atom": 25, "magnetic_order": "antiferromagnetic"}, "notes_on_the_results": {"notes": ["They are fitted to E = −Σ J e·e over pairs of unit vectors, so a positive J favours parallel spins. There are 4 couplings, out to 9.8 Å, which take in those of longer bonds. Of the couplings, 1 is too small to tell from none, and taken as none. The fit has no separate term for one bond within that reach, at 7.80 Å, so its coupling is either missing or taken in by others. The fit misses the energies by 0.02 meV per spin, where those energies span 19 meV per spin.", "All of one atom's couplings add up to: Cr +16.0 meV. In such a sum each counts as positive where it favours this order. In the model, parallel spins lie 19 meV per spin above this order, with the structure held.", "In the model this order is stable against every small turn, so no spiral, canting or other order lies lower.", "In one direction its order has next to no stiffness, since its layers or chains are hardly coupled or since couplings cancel, and a lone layer or chain of such spins never quite orders. So the Monte Carlo's figure is only an estimate: the temperature at which the order spreads across the finite sample that was simulated, or across one of its layers. Whether and where the real crystal orders would depend on its anisotropy and on quantum fluctuations, which are left out.", "The magnons are from linear spin-wave theory without anisotropy. The long waves' speed in the slowest direction couldn't be settled.", "The remaining notes are on the crystal's structure and ground state.", "Without a U, the gap in r²SCAN of a compound with moments on an open d shell can be several times too narrow."]}, "run_times": {"this_property": ["r²SCAN single point, 10 runs (spin-polarised): from 15 s (16 atoms, 36 k-points) to 1.8 min (32 atoms, 24 k-points) on 4 vCPUs, summing to 7.2 min.", "r²SCAN single point (32 atoms, 24 k-points, spin-polarised): 17 s on 16 vCPUs (AMD EPYC).", "UppASD, classical Heisenberg Monte Carlo temperature scan with the model's ground state and spin waves (4 spins and 24 couplings per cell, supercells of some thousands of spins): 67 s on 16 vCPUs (AMD EPYC).", "Together these used 51 vCPU-minutes."]}}